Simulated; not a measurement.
{"material": "amorphous Sn₅₆In₃₉Si₅ oxide", "nominal_atomic_percent": {"In": 13.9, "O": 64.35, "Si": 1.78, "Sn": 19.96}, "how_its_cells_were_made": "The learned potential PET-MAD-S 1.6 cooled 6 melts of about 100 atoms (starting temperature 3300 to 3900 K) at 73 to 86 K/ps, with its pressure corrected to DFT's, to 45% of their starting temperature, and then to 300 K in a few ps. VASP, in r²SCAN+rVV10 without spin, then relaxed each glass's atoms and volume at 0 K. Springs kept the hot anions from pairing. So fast a quench leaves more disorder than a real glass has, and the composition may really crystallise or unmix.", "cell": "Number 6 of 6. One cell's values scatter about the glass's.", "atoms_in_the_cell": {"In": 14, "O": 65, "Si": 2, "Sn": 20}, "structure": {"method": "A learned potential's quench, last relaxed in r²SCAN+rVV10 by our DFT code.", "cubic_cell_side_angstrom": 11.057, "positions_angstrom": {"In": [[1.26, 1.0, 10.07], [10.69, 4.95, 4.88], [8.64, 0.94, 5.34], [1.18, 7.19, 7.13], [0.52, 10.79, 7.0], [8.64, 6.52, 10.28], [4.32, 4.4, 7.87], [10.69, 0.79, 2.31], [3.49, 3.66, 0.6], [8.41, 7.11, 6.78], [7.23, 9.39, 9.3], [10.7, 8.68, 4.51], [4.93, 0.95, 10.62], [1.56, 5.95, 2.06]], "O": [[8.17, 5.05, 7.08], [5.6, 4.09, 1.12], [1.5, 4.63, 0.38], [10.86, 9.61, 2.44], [8.7, 2.76, 9.72], [2.06, 5.03, 7.85], [5.97, 3.49, 6.97], [6.86, 6.6, 5.52], [7.67, 1.68, 0.84], [5.85, 9.26, 7.7], [7.71, 0.33, 8.92], [8.64, 7.93, 8.61], [10.65, 0.34, 8.82], [1.38, 7.34, 3.69], [7.27, 9.34, 5.16], [5.47, 11.03, 3.8], [1.88, 7.68, 0.9], [1.54, 3.88, 5.04], [5.9, 10.24, 10.75], [0.03, 2.22, 3.67], [3.02, 6.82, 6.18], [5.47, 4.35, 4.28], [10.05, 5.25, 9.31], [4.88, 0.83, 8.41], [1.78, 0.47, 1.91], [1.5, 9.98, 10.73], [2.21, 0.44, 8.18], [2.85, 1.92, 3.88], [9.36, 7.33, 1.0], [8.66, 4.72, 0.87], [5.0, 1.38, 1.71], [0.93, 6.98, 9.29], [10.43, 6.88, 5.95], [6.98, 6.31, 2.67], [6.79, 9.01, 2.17], [2.58, 9.77, 3.65], [5.21, 6.3, 8.07], [2.56, 8.69, 8.09], [10.69, 4.07, 6.74], [8.96, 7.88, 3.52], [7.05, 5.14, 9.84], [10.07, 10.58, 5.5], [6.75, 7.7, 10.58], [8.69, 4.81, 4.27], [1.1, 9.01, 5.99], [8.66, 11.01, 2.73], [1.12, 1.56, 5.95], [3.24, 4.76, 2.39], [4.53, 8.75, 5.62], [10.81, 5.37, 2.85], [4.69, 7.29, 3.53], [4.21, 8.0, 9.98], [6.0, 2.6, 9.78], [3.88, 0.27, 6.09], [0.69, 2.99, 8.99], [3.92, 4.81, 9.91], [3.31, 2.63, 7.32], [3.07, 1.89, 10.7], [10.66, 1.32, 0.34], [8.82, 9.95, 10.97], [4.8, 6.7, 1.01], [6.8, 0.75, 6.33], [7.62, 2.2, 4.05], [8.55, 2.32, 7.03], [3.81, 9.82, 1.42]], "Si": [[1.43, 2.32, 4.47], [3.57, 0.98, 7.48]], "Sn": [[6.72, 1.85, 7.99], [5.37, 6.19, 10.17], [7.04, 4.47, 5.43], [5.33, 8.68, 0.78], [4.33, 7.98, 7.49], [9.31, 3.79, 8.13], [5.64, 10.37, 5.81], [8.92, 5.86, 2.46], [6.86, 1.05, 2.61], [6.71, 7.89, 3.95], [8.85, 9.16, 1.76], [3.65, 0.38, 2.92], [1.41, 3.24, 7.08], [2.23, 8.3, 10.03], [5.13, 5.42, 2.64], [0.96, 4.95, 9.61], [3.05, 8.01, 4.53], [1.75, 9.52, 1.71], [7.28, 3.52, 0.05], [9.16, 0.77, 10.21]]}}, "density": {"method": "The volume that VASP's r²SCAN+rVV10 gave after the learned potential's quench.", "known_error": "It was 4% from the measured density (root mean square) in 45 oxide glasses and dense films.", "g_per_cm3": 6.24}, "thermal_conductivity": {"method": "Calculated by the harmonic theory of Allen and Feldman, in r²SCAN+rVV10 without spin, by our plane-wave PAW DFT code. That relaxed the cell's atoms again at its volume, to 0.003 eV/Å, and found its force constants by perturbation theory, at 500 eV and Γ. They were interpolated to 4×4×4 wavevectors, with the long-ranged forces of the Born charges. A mode's diffusivity sums its couplings to the others by the heat flux, and we gave that sum's delta function a Gaussian's standard deviation of 1.1 meV, which is four spacings of the lower half of the modes. The modes have Bose–Einstein statistics, and the structure is frozen at every temperature. Anharmonicity, the long free paths of sound waves, any electrons' heat and a film's interfaces are left out.", "known_error": "It usually reads low, and it failed its check on films. For about 55 bulk oxide glasses at room temperature, it gave a median 0.8 of the measured value, and 0.65 to 1.1 for eight in ten. About a quarter of those were measured as diffusivities, which we multiplied by our own heat capacities. For 19 oxide and nitride films the median was 0.8 too, but that range was 0.5 to 1.6, and it predicted the changes between one laboratory's films no better than assuming none. In–Zn and In–Ga–Zn oxides read 0.45 to 0.75, and no oxide of Hf or Zr could be checked. Other temperatures are nearly unchecked, and the cold values can be much lower still, as Si₃N₄'s was at 100 K.", "cautions": ["Some of these results are doubtful; see the notes after them."], "at_300_k_w_per_m_k": 0.717, "along_x_y_and_z_at_300_k_w_per_m_k": [0.673, 0.724, 0.755], "by_temperature_w_per_m_k": {"100 K": 0.415, "150 K": 0.535, "200 K": 0.618, "250 K": 0.676, "300 K": 0.717, "400 K": 0.768, "500 K": 0.796, "600 K": 0.813}, "notes_on_the_results": {"cautions": ["In this cell, some interpolated modes away from Γ are imaginary, and are left out."]}}, "dielectric_response": {"method": "Perturbation theory in r²SCAN+rVV10 by our DFT code, on a shifted 2×2×2 mesh, with the ions' part from the harmonic modes at Γ. One soft mode can dominate that part in a cell.", "known_error": "These weren't themselves checked against measurements. In 356 oxide cells both constants were a median 2% above those of a method in VASP, whose static constant erred by about 25% against measured oxides. That one was 1.6 to 1.8 times too high for five of nine films with much La or Zr, and only 0.4 to 0.6 of the four highest measured constants, those of Nb₂O₅, SrTa₂O₆, LaLuO₃ and a bismuth borate.", "electronic_dielectric_constant": 4.05, "static_dielectric_constant": 16.8, "mean_born_charges_e": {"In": 3.29, "O": -2.04, "Si": 3.31, "Sn": 3.98}}, "run_times": ["r²SCAN+rVV10 relaxation, perturbation theory with a field and Allen–Feldman sums in our DFT code (101 atoms): 762 s on 16 vCPUs (AMD EPYC)."]}